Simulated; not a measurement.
{"formula": "InRhTeO6", "space_group": "P-31c", "property": "elastic stiffness", "method": {"name": "r²SCAN, from the stresses under strains of about 1% with the atoms relaxed, at 0 K", "program": "dft", "known_error": "In our tests of r²SCAN on semiconductors and insulators without moments, the bulk modulus was typically 6% from the measured one (167 crystals), and the shear modulus 4%, mostly too high (57)."}, "notes": ["The constants are the independent ones, in Voigt's notation, with x along a and y in the plane of a and b.", "The first three moduli are a polycrystal's, as Hill's means of Reuss's and Voigt's bounds, and they give the sound speeds and the Debye temperature. The hydrostatic bulk modulus is a single crystal's, in the limit of zero pressure. The minimum conductivity is Cahill's estimate of what vibrations alone would carry in the same solid fully disordered, at high temperature, and isn't the crystal's.", "An elastically stable crystal can still have unstable vibrations.", "The values leave out spin–orbit coupling.", "The remaining notes are on the crystal's structure and ground state.", "The gap of an oxide of Zn, Cd, In or tetravalent Sn in r²SCAN is often half the real one."], "values": {"bulk_modulus_GPa": 176, "shear_modulus_GPa": 83.2, "young_modulus_GPa": 216, "poisson_ratio": 0.3, "elastically_stable": true, "elastic_constants_GPa": {"C11": 337, "C12": 147, "C13": 121, "C33": 198, "C44": 84.6, "C15": -6.0}, "density_g_per_cm3": 6.96, "hydrostatic_bulk_modulus_GPa": 168, "bulk_modulus_bounds_GPa": [168, 183], "shear_modulus_bounds_GPa": [81.4, 85.1], "universal_anisotropy_index": 0.32, "bulk_over_shear_modulus": 2.11, "young_moduli_along_x_y_z_GPa": [242, 242, 137], "linear_compressibilities_along_x_y_z_per_TPa": [1.16, 1.16, 3.62], "longitudinal_sound_speed_km_per_s": 6.42, "transverse_sound_speed_km_per_s": 3.46, "mean_sound_speed_km_per_s": 3.86, "debye_temperature_K": 506, "minimum_lattice_thermal_conductivity_W_per_m_K": 1.4}, "structure": {"cell": {"a": 5.159, "c": 9.139}, "sites": [["In", "2b", 0, 0, 0], ["Rh", "2c", "1/3", "2/3", 0.25], ["Te", "2d", "2/3", "1/3", 0.25], ["O", "12i", 0.0122, 0.3589, 0.6335]], "relaxed_in": "r²SCAN", "starting_structure": "a calculated one from the Alexandria database"}, "ground_state": {"method": "r²SCAN", "program": "dft", "energy_above_hull_meV_per_atom": 0, "magnetic_order": "none"}, "run_times": {"this_property": ["r²SCAN relaxation in a fixed cell for the elastic constants, 5 runs (18 atoms, 144 k-points): from 6 s (1 step) to 20 s (5 steps) on 16 vCPUs (AMD EPYC), summing to 79 s."]}}